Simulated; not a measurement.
{"series": "recombinative desorption, as the reaction changes (crystal: 4H-SiC; face: (11-20); cover of the other sites: H; site: two bonded surface atoms)", "what_changes": "the reaction", "about": "These values are gathered from the members' own records, and the series may have further members that aren't given here. A pair of members is compared in the methods that have both. The methods disagree on it if two put it in opposite orders, each by more than any stated margin, and it's otherwise too close to tell if one is within that margin. Signs are counted likewise. A percentage is null where the mean size is within the margin. Agreement between methods doesn't show that they're right.", "quantities": [{"quantity": "the barrier from the lowest earlier minimum on the surface to the saddle, in eV", "methods_and_checks": ["Plane-wave PAW DFT on slabs in the DFT code, with no zero-point terms. A learned potential proposed the structures, r²SCAN+rVV10 converged them, and any other method is a single point on those. This sort of step missed our check against measurements. Against 6 measured barriers to the desorption of H₂ from Si, Ge and diamond, and of HCl and HBr from Ge, with zero-point terms added and the lowest of our mechanisms for each, r²SCAN+rVV10 was off by 0.33 eV on average (15% of their mean size), and too high in 4. On the same structures the error was 0.34 eV (15%) in HSE06-D3(BJ), 0.43 eV (19%) in rev-vdW-DF2, 0.49 eV (21%) in RPBE. Of 8 differences over 0.3 eV between those cases, r²SCAN+rVV10 had the right sign in 8, and was off by 0.63 eV (39%) on average. Most of the references rest on desorption peaks with an assumed prefactor, and are uncertain by about 15%. The largest misses, on diamond, are each for one mechanism. RPBE has no dispersion term, so can put a state that dispersion binds, as it does a large adsorbed molecule, far too high. The methods' agreement is therefore also counted without it."], "members": [{"member": "Br* + H* → HBr(g), at two bonded surface atoms (Si–Br and C–H)", "note": "Its own record lists a doubt. Its saddle is very loose, or another motion's.", "r²SCAN+rVV10": 3.71, "HSE06-D3(BJ)": 3.77, "rev-vdW-DF2": 3.51, "RPBE": 3.35, "ωB97M-V": 3.76}, {"member": "CH₃* + H* → CH₄(g), at two bonded surface atoms (Si–CH₃ and C–H)", "r²SCAN+rVV10": 3.46, "HSE06-D3(BJ)": 3.49, "rev-vdW-DF2": 3.35, "RPBE": 3.31, "ωB97M-V": 3.69}, {"member": "Cl* + H* → HCl(g), at two bonded surface atoms (Si–Cl and C–H)", "note": "The path rises with no saddle."}, {"member": "H* + H* → H₂(g), at two bonded surface atoms (Si–H and C–H)", "r²SCAN+rVV10": 3.48, "HSE06-D3(BJ)": 3.52, "rev-vdW-DF2": 3.37, "RPBE": 3.35, "ωB97M-V": 3.7}], "agreement": {"margin": 0.03, "all methods but RPBE": {"on_each_member's_sign": {"agree": 3, "disagree": 0}, "on_each_pair's_order": {"agree": 2, "disagree": 0, "too_close_to_tell": 1}}, "all methods": {"on_each_member's_sign": {"agree": 3, "disagree": 0}, "on_each_pair's_order": {"agree": 1, "disagree": 0, "too_close_to_tell": 2}}, "HSE06-D3(BJ) against r²SCAN+rVV10": {"on_each_member's_sign": {"agree": 3, "disagree": 0}, "on_each_pair's_order": {"agree": 2, "disagree": 0, "too_close_to_tell": 1}, "mean_difference": 0.0433, "mean_absolute_difference_as_percent_of_the_mean_size": 1.2, "mean_absolute_difference_in_changes_between_members_as_percent_of_their_mean_size": 12.0}, "rev-vdW-DF2 against r²SCAN+rVV10": {"on_each_member's_sign": {"agree": 3, "disagree": 0}, "on_each_pair's_order": {"agree": 2, "disagree": 0, "too_close_to_tell": 1}, "mean_difference": -0.14, "mean_absolute_difference_as_percent_of_the_mean_size": 3.9, "mean_absolute_difference_in_changes_between_members_as_percent_of_their_mean_size": 36.0}, "ωB97M-V against r²SCAN+rVV10": {"on_each_member's_sign": {"agree": 3, "disagree": 0}, "on_each_pair's_order": {"agree": 2, "disagree": 0, "too_close_to_tell": 1}, "mean_difference": 0.167, "mean_absolute_difference_as_percent_of_the_mean_size": 4.7, "mean_absolute_difference_in_changes_between_members_as_percent_of_their_mean_size": 72.0}, "RPBE against r²SCAN+rVV10": {"on_each_member's_sign": {"agree": 3, "disagree": 0}, "on_each_pair's_order": {"agree": 1, "disagree": 0, "too_close_to_tell": 2}, "mean_difference": -0.213, "mean_absolute_difference_as_percent_of_the_mean_size": 6.0, "mean_absolute_difference_in_changes_between_members_as_percent_of_their_mean_size": 92.0}}}, {"quantity": "the largest rise on the whole way from the reactants to the products, any desorption included, in eV", "methods_and_checks": ["Plane-wave PAW DFT on slabs in the DFT code, with no zero-point terms. A learned potential proposed the structures, r²SCAN+rVV10 converged them, and any other method is a single point on those. This sort of step missed our check against measurements. Against 6 measured barriers to the desorption of H₂ from Si, Ge and diamond, and of HCl and HBr from Ge, with zero-point terms added and the lowest of our mechanisms for each, r²SCAN+rVV10 was off by 0.33 eV on average (15% of their mean size), and too high in 4. On the same structures the error was 0.34 eV (15%) in HSE06-D3(BJ), 0.43 eV (19%) in rev-vdW-DF2, 0.49 eV (21%) in RPBE. Of 8 differences over 0.3 eV between those cases, r²SCAN+rVV10 had the right sign in 8, and was off by 0.63 eV (39%) on average. Most of the references rest on desorption peaks with an assumed prefactor, and are uncertain by about 15%. The largest misses, on diamond, are each for one mechanism. RPBE has no dispersion term, so can put a state that dispersion binds, as it does a large adsorbed molecule, far too high. The methods' agreement is therefore also counted without it."], "members": [{"member": "Br* + H* → HBr(g), at two bonded surface atoms (Si–Br and C–H)", "note": "Its own record lists a doubt.", "r²SCAN+rVV10": 4.02, "HSE06-D3(BJ)": 4.17, "rev-vdW-DF2": 3.78, "RPBE": 3.35, "ωB97M-V": 4.12}, {"member": "CH₃* + H* → CH₄(g), at two bonded surface atoms (Si–CH₃ and C–H)", "r²SCAN+rVV10": 3.46, "HSE06-D3(BJ)": 3.49, "rev-vdW-DF2": 3.35, "RPBE": 3.31, "ωB97M-V": 3.69}, {"member": "Cl* + H* → HCl(g), at two bonded surface atoms (Si–Cl and C–H)", "note": "No saddle was found.", "r²SCAN+rVV10": 4.06, "HSE06-D3(BJ)": 4.14, "rev-vdW-DF2": 3.82, "RPBE": 3.26, "ωB97M-V": 4.15}, {"member": "H* + H* → H₂(g), at two bonded surface atoms (Si–H and C–H)", "r²SCAN+rVV10": 3.48, "HSE06-D3(BJ)": 3.52, "rev-vdW-DF2": 3.37, "RPBE": 3.35, "ωB97M-V": 3.7}], "agreement": {"margin": 0.03, "all methods but RPBE": {"on_each_member's_sign": {"agree": 4, "disagree": 0}, "on_each_pair's_order": {"agree": 4, "disagree": 0, "too_close_to_tell": 2}}, "all methods": {"on_each_member's_sign": {"agree": 4, "disagree": 0}, "on_each_pair's_order": {"agree": 1, "disagree": 3, "too_close_to_tell": 2}}, "HSE06-D3(BJ) against r²SCAN+rVV10": {"on_each_member's_sign": {"agree": 4, "disagree": 0}, "on_each_pair's_order": {"agree": 4, "disagree": 0, "too_close_to_tell": 2}, "mean_difference": 0.075, "mean_absolute_difference_as_percent_of_the_mean_size": 2.0, "mean_absolute_difference_in_changes_between_members_as_percent_of_their_mean_size": 17.1}, "rev-vdW-DF2 against r²SCAN+rVV10": {"on_each_member's_sign": {"agree": 4, "disagree": 0}, "on_each_pair's_order": {"agree": 5, "disagree": 0, "too_close_to_tell": 1}, "mean_difference": -0.175, "mean_absolute_difference_as_percent_of_the_mean_size": 4.7, "mean_absolute_difference_in_changes_between_members_as_percent_of_their_mean_size": 22.2}, "ωB97M-V against r²SCAN+rVV10": {"on_each_member's_sign": {"agree": 4, "disagree": 0}, "on_each_pair's_order": {"agree": 4, "disagree": 0, "too_close_to_tell": 2}, "mean_difference": 0.16, "mean_absolute_difference_as_percent_of_the_mean_size": 4.3, "mean_absolute_difference_in_changes_between_members_as_percent_of_their_mean_size": 23.1}, "RPBE against r²SCAN+rVV10": {"on_each_member's_sign": {"agree": 4, "disagree": 0}, "on_each_pair's_order": {"agree": 1, "disagree": 3, "too_close_to_tell": 2}, "mean_difference": -0.437, "mean_absolute_difference_as_percent_of_the_mean_size": 11.7, "mean_absolute_difference_in_changes_between_members_as_percent_of_their_mean_size": 108.1}}}, {"quantity": "the reaction energy, in eV", "methods_and_checks": ["Plane-wave PAW DFT on slabs in the DFT code, with no zero-point terms. A learned potential proposed the structures, r²SCAN+rVV10 converged them, and any other method is a single point on those. This sort of step missed our check against measurements. Against 6 measured barriers to the desorption of H₂ from Si, Ge and diamond, and of HCl and HBr from Ge, with zero-point terms added and the lowest of our mechanisms for each, r²SCAN+rVV10 was off by 0.33 eV on average (15% of their mean size), and too high in 4. On the same structures the error was 0.34 eV (15%) in HSE06-D3(BJ), 0.43 eV (19%) in rev-vdW-DF2, 0.49 eV (21%) in RPBE. Of 8 differences over 0.3 eV between those cases, r²SCAN+rVV10 had the right sign in 8, and was off by 0.63 eV (39%) on average. Most of the references rest on desorption peaks with an assumed prefactor, and are uncertain by about 15%. The largest misses, on diamond, are each for one mechanism. RPBE has no dispersion term, so can put a state that dispersion binds, as it does a large adsorbed molecule, far too high. The methods' agreement is therefore also counted without it."], "members": [{"member": "Br* + H* → HBr(g), at two bonded surface atoms (Si–Br and C–H)", "note": "Its own record lists a doubt.", "r²SCAN+rVV10": 4.02, "HSE06-D3(BJ)": 4.17, "rev-vdW-DF2": 3.78, "RPBE": 3.19, "ωB97M-V": 4.12}, {"member": "CH₃* + H* → CH₄(g), at two bonded surface atoms (Si–CH₃ and C–H)", "r²SCAN+rVV10": 2.75, "HSE06-D3(BJ)": 2.85, "rev-vdW-DF2": 2.57, "RPBE": 1.99, "ωB97M-V": 2.88}, {"member": "Cl* + H* → HCl(g), at two bonded surface atoms (Si–Cl and C–H)", "r²SCAN+rVV10": 4.06, "HSE06-D3(BJ)": 4.14, "rev-vdW-DF2": 3.82, "RPBE": 3.26, "ωB97M-V": 4.15}, {"member": "H* + H* → H₂(g), at two bonded surface atoms (Si–H and C–H)", "r²SCAN+rVV10": 3.05, "HSE06-D3(BJ)": 3.15, "rev-vdW-DF2": 2.86, "RPBE": 2.62, "ωB97M-V": 3.17}], "agreement": {"margin": 0.03, "all methods but RPBE": {"on_each_member's_sign": {"agree": 4, "disagree": 0}, "on_each_pair's_order": {"agree": 5, "disagree": 0, "too_close_to_tell": 1}}, "all methods": {"on_each_member's_sign": {"agree": 4, "disagree": 0}, "on_each_pair's_order": {"agree": 5, "disagree": 0, "too_close_to_tell": 1}}, "HSE06-D3(BJ) against r²SCAN+rVV10": {"on_each_member's_sign": {"agree": 4, "disagree": 0}, "on_each_pair's_order": {"agree": 5, "disagree": 0, "too_close_to_tell": 1}, "mean_difference": 0.108, "mean_absolute_difference_as_percent_of_the_mean_size": 3.1, "mean_absolute_difference_in_changes_between_members_as_percent_of_their_mean_size": 4.3}, "rev-vdW-DF2 against r²SCAN+rVV10": {"on_each_member's_sign": {"agree": 4, "disagree": 0}, "on_each_pair's_order": {"agree": 6, "disagree": 0}, "mean_difference": -0.212, "mean_absolute_difference_as_percent_of_the_mean_size": 6.1, "mean_absolute_difference_in_changes_between_members_as_percent_of_their_mean_size": 4.7}, "ωB97M-V against r²SCAN+rVV10": {"on_each_member's_sign": {"agree": 4, "disagree": 0}, "on_each_pair's_order": {"agree": 5, "disagree": 0, "too_close_to_tell": 1}, "mean_difference": 0.11, "mean_absolute_difference_as_percent_of_the_mean_size": 3.2, "mean_absolute_difference_in_changes_between_members_as_percent_of_their_mean_size": 2.9}, "RPBE against r²SCAN+rVV10": {"on_each_member's_sign": {"agree": 4, "disagree": 0}, "on_each_pair's_order": {"agree": 6, "disagree": 0}, "mean_difference": -0.705, "mean_absolute_difference_as_percent_of_the_mean_size": 20.3, "mean_absolute_difference_in_changes_between_members_as_percent_of_their_mean_size": 25.3}}}]}